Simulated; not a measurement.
{"step": "SiH2SiH2* → 2 SiH2*", "face": "NbSi₂(10-12)", "about": "Part of a network of reactions for the thermal atomic layer deposition of NbSi2 on itself. The slab was cut from the crystal at rev-vdW-DF2's lattice (a = 4.810, c = 6.607 Å), and is 7.6 Å thick, with its lowest 52% of atoms held and Si outermost. In rev-vdW-DF2 it had the lowest surface energy, by only 1 to 3%, of 24 endings of 6 low-index faces that aren't polar, each in its smallest cell, at chemical potentials midway between those of the film's equilibria with its two neighbouring solids. In rev-vdW-DF2's tests of this slab with Cl, CO and an adatom, a finer k-mesh than the energies' moved an energy of adsorption by up to 0.006 eV (0.5%), a wider cell (where the site was the same) by 0.01 eV (1.0%), and more held layers by 0.03 eV (2.5%), where the percentages are of those energies' mean size.", "method": "Plane-wave PAW DFT in our DFT code. rev-vdW-DF2 made the structures and vibrations, from starts that learned potentials proposed, and r²SCAN+rVV10, optB88-vdW and RPBE are single points on those structures. optB88-vdW is close kin to rev-vdW-DF2, so their agreement shows little, and RPBE has no dispersion, so it binds large fragments too weakly. A star marks what is adsorbed. Each fragment is alone in its cell on a clean face, where a film that grows is crowded and rough. Energies are electronic, with no zero-point energy unless they say so. The slab is Nb27Si60, with its lowest 45 atoms held, in a cell of 1.53 nm² by 22.5 Å, with a dipole correction. Its k-mesh is 2×2 shifted for structures and 3×3 shifted for energies, which are extrapolated from a Gaussian smearing of 0.2 eV. Each energy had a search for lower electronic states. rev-vdW-DF2's also tested for a magnet, and the other methods have spin only where it found one. Wavenumbers are with the slab held still, so by the reduced mass the stretch of a bond to one of its atoms is too low, by up to about half where that atom is much the lighter. Reactants and products are each at their lowest found, and apart, from runs that aren't among those timed here. Atoms count as bonded within 1.22 times the sum of their covalent radii plus 0.1 Å, and hollows of different stacking aren't told apart.", "search": "The learned potential PET-MAD began 18 scans and 40 guesses with the bonds half made, and refined the lowest, which it also tried at 24 other places. Another learned potential climbed from 32 copies of the lowest tops. DFT tried 3 of the lowest paths, and a lower one may exist. Moves between sites and conformers are taken to be faster than the step. One calculator jumped between all these structures, which is the likely cause of any warning on its trajectory's energy.", "known_errors": ["Against 15 barriers of small molecules on Ru, Rh, Ir and NiAl, derived from measurements (three are those of functionals that match molecular beams, one of them RPBE), the mean absolute error was 0.41 eV (46% of the mean size) in rev-vdW-DF2, 0.50 (55%) in r²SCAN+rVV10, 0.35 (39%) in optB88-vdW and 0.16 (18%) in RPBE. On average rev-vdW-DF2 put the 7 from the gas 0.56 eV (77%) too low, the 5 splittings on the surface 0.29 eV (31%) too low and the 3 recombinations 0.28 eV (22%) too high. In rev-vdW-DF2, 29 differences between them of over 0.2 eV (0.87 on average) were 58% off, and 86% had the right sign. So rev-vdW-DF2 missed our pass mark (0.2 eV and 25%, with differences under 50% off and 85% right in sign). RPBE met it. Trends between faces are barely tested. No measured case had a halogen, a precursor or a large ligand, or was on Mo or a silicide.", "A random 162 steps were searched again on PET-MAD alone, about three times as hard and from another seed. In rev-vdW-DF2 its top was over 0.1 eV lower (about 14% of a typical barrier) in 24, and that much higher in 11. Only 10 of the lower ones were converged saddles that lead to the products, and those were at most 0.5 eV lower.", "As a test of the program alone, VASP made r²SCAN+rVV10 single points on the same structures for 1099 steps of smaller fragments without spin. Its barriers differed from our DFT code's by a mean 0.004 eV (0.6% of their mean size), and by at most 0.03."], "outcome": "The top is a saddle that was converged on DFT's forces, with a negative curvature along its mode. DFT relaxations from its two sides gave the structures before and after it. Those could stop at 0.05 eV/Å, so either may be a shelf and no true minimum.", "top_above_the_reactants_eV": {"rev-vdW-DF2": 0.29, "r²SCAN+rVV10": 0.29, "optB88-vdW": 0.31, "RPBE": 0.38, "range": "0.09 eV, 28% of their mean size (0.02 eV without RPBE)"}, "rates": {"about": "By transition-state theory, at kT/h over the highest in free energy of the top and the two sides, with no tunnelling, diffusion or count of equivalent paths. Where two fragments meet, a constant is per site, and is to be multiplied by both coverages. The adsorbate's atoms vibrate harmonically on a rigid slab, with imaginary modes and those under 50 cm⁻¹ raised to that, which understates the entropy of what is loosely bound.", "°C": [200, 300, 400], "forward": {"rev-vdW-DF2_zero_point_change_to_the_top_eV": 0.0, "rev-vdW-DF2_prefactor_over_the_top_at_300_°C_per_s": "2.1e+12", "log10_rate_constant_per_s": {"rev-vdW-DF2": [9.1, 9.7, 10.1], "r²SCAN+rVV10": [9.2, 9.8, 10.1], "optB88-vdW": [8.9, 9.5, 9.9], "RPBE": [8.2, 8.9, 9.4], "range": [1.0, 0.9, 0.7], "range_without_RPBE": [0.3, 0.3, 0.2]}}, "backward": {"rev-vdW-DF2_zero_point_change_to_the_top_eV": 0.01, "rev-vdW-DF2_prefactor_over_the_top_at_300_°C_per_s": "3.3e+12", "log10_rate_constant_per_s": {"rev-vdW-DF2": [8.1, 8.8, 9.4], "r²SCAN+rVV10": [8.4, 9.1, 9.6], "optB88-vdW": [9.1, 9.7, 10.1], "RPBE": [7.1, 8.1, 8.8], "range": [2.0, 1.6, 1.3], "range_without_RPBE": [1.0, 0.9, 0.7]}}}, "in_rev-vdW-DF2": {"apart": {"SiH2SiH2*": "Si to 1 Nb and 1 Si; Si to 2 Nb and 2 Si; H to 1 Nb", "SiH2*": "Si to 2 Nb and 2 Si; H to 1 Nb"}, "along_the_path": {"before": {"eV_against_the_top_on_the_structures_mesh": -0.06, "parting_Si1–Si4_Å": 2.61, "bonded": "Si to 2 Nb and 3 Si; H to 1 Nb (×2); Si to 1 Nb and 2 Si"}, "top": {"eV_against_the_top_on_the_structures_mesh": 0.0, "parting_Si1–Si4_Å": 3.02, "bonded": "Si to 2 Nb and 2 Si; H to 1 Nb (×2); Si to 1 Nb and 2 Si"}, "after": {"eV_against_the_top_on_the_structures_mesh": -0.01, "parting_Si1–Si4_Å": 3.26, "bonded": "Si to 2 Nb and 1 Si; H to 1 Nb (×2); Si to 1 Nb and 2 Si"}}, "at_the_top": {"bonds_to_the_slab_Å": {"Si1–Si(s)": [2.52, 2.86], "Si1–Nb(s)": [2.54, 2.67], "H2–Nb(s)": [1.92], "Si4–Si(s)": [2.32, 2.38], "Si4–Nb(s)": [2.72], "H6–Nb(s)": [1.98]}, "own_bonds_Å": {"Si1–H2": 1.63, "Si1–H3": 1.5, "Si4–H5": 1.5, "Si4–H6": 1.63}, "bader_charge_e": -0.51, "bader_charges_e": {"Si1": 0.97, "H2": -0.61, "H3": -0.6, "Si4": 0.93, "H5": -0.6, "H6": -0.6}, "work_function_eV": {"clean": 4.98, "with_it": 4.68}, "d_band_centre_of_the_bonded_atoms_when_clean_eV": 0.62, "largest_move_of_a_slab_atom_Å": 0.28, "wavenumbers_cm-1": "30i 192 197 254 296 312 447 459 485 497 543 600 1300 1361 1425 1436 2113 2123", "structure_Å": "Si1 0.00 0.00 1.02; H2 0.83 -1.39 1.18; H3 -0.06 0.22 2.50; Si4 -2.64 -1.45 1.24; H5 -3.03 -1.47 2.69; H6 -4.01 -2.16 0.74; Nb(s) -0.23 1.22 -1.19; Nb(s) 1.16 -1.69 -0.69; Si(s) -2.54 0.30 -0.27; Si(s) 2.19 0.79 0.05; Nb(s) -3.49 -2.39 -1.16; Si(s) -1.18 -2.90 0.04"}}, "run_times": ["a search for a fragment's poses with the learned potential PET-MAD (93 atoms): 200 s on 16 vCPUs (AMD EPYC).", "a search for a step's saddles with the learned potential PET-MAD (93 atoms): 814 s on 16 vCPUs (Intel Xeon).", "rev-vdW-DF2 search for a saddle and its ends in our DFT code, with the learned potential PET-MAD choosing the steps, 2 runs (93 atoms): 323 to 391 s each on 16 vCPUs (AMD EPYC).", "rev-vdW-DF2 relaxation of a slab in our DFT code (87 atoms): 33 s on 16 vCPUs (AMD EPYC).", "rev-vdW-DF2 single point on a slab in our DFT code, with a search for lower electronic states, 3 runs (87 to 93 atoms): 16 to 288 s each on 16 vCPUs (AMD EPYC).", "r²SCAN+rVV10 single point on a slab in our DFT code, with a search for lower electronic states, 2 runs (87 to 93 atoms): 126 to 152 s each on 16 vCPUs (AMD EPYC).", "optB88-vdW single point on a slab in our DFT code, with a search for lower electronic states, 2 runs (87 to 93 atoms): 36 to 55 s each on 16 vCPUs (AMD EPYC).", "RPBE single point on a slab in our DFT code, with a search for lower electronic states, 2 runs (87 to 93 atoms): 31 to 56 s each on 16 vCPUs (AMD EPYC).", "searches for saddles and their ends with a learned potential, and not DFT (93 atoms): 25 s on one shared H100.", "rev-vdW-DF2 force constants of an adsorbate by finite differences in our DFT code (93 atoms): 528 s on 16 vCPUs (AMD EPYC)."]}